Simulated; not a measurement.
{"formula": "YCu10Zn2", "space_group": "Fmmm", "property": "optical response and colour of a metal", "method": {"name": "r²SCAN", "program": "dft", "known_error": "In our tests on 21 metals, its reflectance near 633 nm missed the measured one by 4 percentage points in the median, but by 19 to 28 in copper, TiN and AuAl₂, and in an earlier test by 38 in VN."}, "notes": ["The spectrum is that of independent particles, without local fields or spin–orbit coupling. The free electrons' damping isn't calculated, but taken as 0.1 eV. The transitions between bands are smeared by 0.1 eV, and their lifetimes, which would smooth peaks and dips, are left out.", "A reflectance is a flat surface's at normal incidence, and the colour is that of its mirror reflection in daylight. They and ε are means over polarisations. The film is free-standing and has that mean ε, and the sunlight is AM1.5G. The sphere is far smaller than the wavelength, and a value for a range is a mean over photon energy.", "r²SCAN puts the filled d bands of Cu too high, so any transitions from them begin too low, in a true metal by some tenths of an eV.", "The lowest plasmon is taken as the first energy at which ε₁ rises through zero with an ε₂ under 2, or under 5 if that zero is sharp. The strongest peak of energy loss can lie far higher. Over 8 eV ε₁ often grazes zero, so the plasmon can be many eV wide, and another zero could have counted. Its energy hasn't been tested against measurement."], "values": {"unscreened_plasma_energy_of_free_electrons_eV": 5.4, "least_unscreened_plasma_energy_over_polarisations_eV": 4.59, "polarisation_of_plasmon_and_onset": "along b", "lowest_plasmon_eV": 12.25, "interband_onset_eV": null, "reflectance_percent": {"450 nm": 59, "550 nm": 63, "633 nm": 76, "650 nm": 77}, "permittivity_at_633_nm": {"ε1": -14, "ε2": 11}, "interband_ε2": {"0.5 eV": 139, "0.75 eV": 84, "1 eV": 47, "1.25 eV": 32, "1.5 eV": 20, "2 eV": 10, "3 eV": 10, "5 eV": 5.0}, "plasmonic_quality_−ε1/ε2_at_633_nm": 1.3, "colour_CIELAB": {"L*": 85, "a*": 6, "b*": 5, "C*": 8}, "sunlight_absorbed_by_an_opaque_piece_percent": 25, "daylight_through_a_10_nm_film_percent": 32, "width_of_hyperbolic_range_eV": 0.0, "absorption_of_a_small_sphere_in_water_um2_per_um3": {"400 to 700 nm": 20, "700 to 1350 nm": 2.4}, "mean_interband_ε2_from_800_to_2500_nm": 57}, "structure": {"cell": {"a": 4.813, "b": 11.83, "c": 12.077}, "sites": [["Y", "4a", 0, 0, 0], ["Cu", "8e", 0.25, 0.25, 0], ["Cu", "16m", 0, 0.1121, 0.3898], ["Cu", "16m", 0, 0.1807, 0.1756], ["Zn", "8d", 0.25, 0, 0.25]], "relaxed_in": "r²SCAN", "starting_structure": "a calculated one from the Alexandria database"}, "ground_state": {"method": "r²SCAN", "program": "dft", "energy_above_hull_meV_per_atom": 31, "magnetic_order": "none"}, "notes_on_the_results": {"notes": ["The free electrons' plasma energy is 5.40 eV (4.6 along a, 5.9 along b and 5.6 along c). The plasmon is given for light polarised along b, where the crystal conducts best. That polarisation's ε₁ first rises through zero at 7.37 eV, but with an ε₂ of 2.6 that is too damped to count as a plasmon. With such a loss a zero counts only if its width is under a fifth of its energy, and this one's width is 2.30 eV. The lowest zero that is sharp, or has little loss, is the plasmon at 12.25 eV.", "For light polarised along b, the ε₂ of the transitions between bands is already over 1 at 0.3 eV, the lowest energy that is looked at, so no onset is given. A clear window, in which it stays under 1 just above the plasmon, is looked for only where the plasmon lies under 5 eV.", "At 633 nm, by axis, ε is −13 + 16i along a, −15 + 7.4i along b and −15 + 9.1i along c. Depending on the polarisation, it reflects 69% along a, 81% along b and 78% along c, a contrast of 11 points by the unrounded values.", "The absorption of a small sphere of it in water has no strong, clear peak between 0.5 and 5 eV, but rises to 95 μm² per μm³ by 5 eV. The sphere's plasmon needs ε₁ near −3.5 and a small ε₂.", "From 7.38 eV to 8 eV, the highest that is looked at, ε₁ is negative for one polarisation and positive for another. But to count as hyperbolic it has to be larger in size than ε₂ in both, and no such range is 0.05 eV wide. Within that stretch it comes nearest at 7.74 eV, where ε is −0.19 + 2.1i along a, −0.02 + 3.0i along b and 0.24 + 2.7i along c."]}, "run_times": {"this_property": ["r²SCAN single point with independent-particle optics (13 atoms, 375 k-points, 175 bands, k·p interpolation between the k-points): 3.3 min on 4 vCPUs (Intel Xeon)."]}}